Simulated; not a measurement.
{"formula": "RuW2Te4", "space_group": "P1", "property": "spin–orbit splittings at the band edges", "method": {"name": "r²SCAN with spin–orbit coupling", "program": "dft", "known_error": "In our tests on 11 semiconductors with no atom heavier than tellurium, r²SCAN's split-off energies were typically 5% under the measured ones (in Carrier and Wei, arXiv:cond-mat/0403409), while its gaps are usually too narrow, and its spin splittings have had only one test against measurement (Sakano et al., arXiv:1205.3005)."}, "notes": ["The bands, and so the gap, were made self-consistent with spin–orbit coupling, with no atom moved.", "Coordinates of k are in the reciprocal axes of the conventional cell.", "The remaining notes are on the crystal's structure and ground state.", "The ground state's two gaps alone don't show whether spin–orbit coupling has inverted the bands.", "With spin–orbit coupling a gap in r²SCAN+rVV10 is usually too narrow, unless the bands are inverted, so it needn't be nearer the real one than the gap without."], "caution": "Some of these results are doubtful; see the notes after them.", "values": {"r²SCAN_gap_without_the_coupling_eV": 0.25, "r²SCAN_gap_with_the_coupling_eV": 0.07, "valence_top_at": "near k = (0.1, 0.03, 0.08)", "conduction_bottom_at": "near k = (−0.48, 0.49, 0.43)", "valence_spin_splitting_meV": 130, "valence_spin_splitting_coefficient_α_eV_Å": 0.81, "conduction_spin_splitting_meV": 17, "conduction_spin_splitting_coefficient_α_eV_Å": 0.18}, "structure": {"cell": {"a": 7.042, "b": 7.111, "c": 7.123, "alpha": 92.56, "beta": 93.6, "gamma": 94.99}, "sites": [["Ru", "1a", 0, 0, 0], ["Ru", "1a", 0.1301, 0.6908, 0.1634], ["W", "1a", 0.0855, 0.4944, 0.8189], ["W", "1a", 0.2968, 0.8284, 0.8624], ["W", "1a", 0.7926, 0.6523, 0.9497], ["W", "1a", 0.9597, 0.7901, 0.6588], ["Te", "1a", 0.1669, 0.1304, 0.6859], ["Te", "1a", 0.2852, 0.6262, 0.522], ["Te", "1a", 0.3313, 0.0261, 0.2001], ["Te", "1a", 0.4209, 0.5043, 0.0366], ["Te", "1a", 0.6677, 0.9785, 0.7845], ["Te", "1a", 0.7413, 0.4475, 0.6141], ["Te", "1a", 0.8228, 0.8528, 0.2856], ["Te", "1a", 0.9186, 0.3529, 0.1458]], "relaxed_in": "r²SCAN+rVV10", "starting_structure": "a guess, made by putting other elements into another crystal's structure, and relaxing or resizing it with learned potentials"}, "ground_state": {"method": "r²SCAN+rVV10", "program": "dft", "energy_above_hull_meV_per_atom": 56, "magnetic_order": "none"}, "notes_on_the_results": {"notes": ["In so narrow a gap the coupling may have inverted the bands, which this calculation doesn't check.", "r²SCAN's gap with the coupling, 0.07 eV, is well under HSE06's with spin–orbit coupling, 0.32, which can make the spin splittings many times too large.", "Without the coupling, neither edge is a threefold level that lies clear of the other bands, so no split-off energy is given.", "Spins at the valence edge: the band's two branches lie 130 meV apart. The edge lies 0.126 Å⁻¹ from Γ, where time reversal makes them meet, and 65 meV higher than the band there. Near Γ they part by 2αk, with a linear coefficient α of 0.81 eV Å along [3 1 3], 0.44 along [2 1 −2], and 0.13 at right angles to both. The spins mix Rashba's pattern with Dresselhaus's. Their component along any one axis makes up at most 90% of their squared length, with each direction of k weighted by its splitting squared. But the spin–orbit field that splits the branches keeps less to one axis than the spins do, since they follow it more fully along some axes than along others. The field's share, which is the largest α² over the sum of α² along α's three principal axes, is 76%, and counts as the overall share. Rashba's pattern makes up 37% of the spins' squared length, with the same weights.", "Spins at the conduction edge: the band's two branches lie 17 meV apart. The edge lies 0.063 Å⁻¹ from the zone-boundary point k = (−0.5, 0.5, 0.5), where time reversal makes them meet, and 2.0 meV lower than the band there. Near that point they part by 2αk, with a linear coefficient α of 0.18 eV Å roughly along [2 −3 1], 0.15 roughly along [2 0 −3], and 0.06 at right angles to both. The spins mix Rashba's pattern with a radial one. Their component along any one axis makes up at most 55% of their squared length, with each direction of k weighted by its splitting squared. Rashba's pattern makes up 53% of the spins' squared length, with the same weights.", "The remaining notes are on the crystal's structure and ground state.", "In r²SCAN+rVV10, a gap as narrow as this crystal's is often half the real one, or less."]}, "run_times": {"this_property": ["r²SCAN single point (14 atoms, 36 k-points): 16 s on 4 vCPUs (AMD EPYC).", "r²SCAN single point (14 atoms, 120 k-points): 23 s on 16 vCPUs (AMD EPYC).", "r²SCAN single point with band energies, 3 runs (14 atoms, 90 k-points): from 20 s (bands at 30 k-points) to 60 s (bands at 215 k-points) on 16 vCPUs (AMD EPYC), summing to 1.9 min.", "r²SCAN+SOC single point with band energies (14 atoms, 48 k-points, with a search for the band edges over many further k-points): 2.4 min on 16 vCPUs (AMD EPYC).", "Together these used 76 vCPU-minutes."]}}